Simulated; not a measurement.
{"formula": "NbMn3Pt12", "space_group": "P4/mmm", "property": "relaxed structure and formation energy", "method": {"name": "r²SCAN", "program": "our DFT code", "known_error": "On magnetic metals in our tests, it missed measured formation enthalpies by 0.08 eV per atom and volumes by 2% on average. Its competing phases and elements may have used any of our builds. Put on one zero, their energies agreed within 0.13 meV per atom in nine of ten, but about one magnetic run in fifty ended in another state."}, "notes": ["A learned potential took the relaxation's first steps, and DFT finished it. No distortion of lower symmetry was looked for, except any that an order of spins or orbitals brings, so the crystal may be unstable against one.", "The values with spin–orbit coupling rest on a further run, with no atom moved and the spins started along c. All the others leave it out. In our tests on six compounds, our DFT code and VASP differed by 0.01 eV per atom on average in the coupling's effect on the formation energy.", "The hull is built from a list of measured and predicted phases of these elements, in the same method. Most of those were relaxed by a learned potential and then loosely by DFT, which in a few left the potential's cell as it was.", "In our tests the cohesive energies of 22 transition metals missed by 0.4 eV per atom on average, and a compound carries its elements' errors in proportion.", "The states at the Fermi level are averaged over about 0.1 eV.", "A label such as Mn1 counts that element's sites, in the structure's order.", "The formation energy is relative to bcc Nb, antiferromagnetic δ-Mn (lower in r²SCAN than its usual form) and fcc Pt.", "Our list of phases has no other structure of this formula, so none was compared.", "r²SCAN can give a metal moments that are too large, or that the real one lacks, and can choose the wrong order."], "caution": "Some of these results are doubtful; see the notes after them.", "values": {"formation_energy_eV_per_atom": -0.578, "energy_above_hull_meV_per_atom": 4, "cohesive_energy_eV_per_atom": 5.85, "band_gap_eV": 0.0, "states_at_fermi_level_per_eV_per_atom": 0.64, "unenhanced_sommerfeld_coefficient_mJ_per_K2_per_mol_of_atoms": 1.5, "density_g_per_cm3": 17.8, "volume_Å3_per_atom": 15.15, "magnetic_order": "antiferromagnetic", "kind_of_order_is_decided_in_this_method": false, "net_moment_μB_per_formula_unit": 0.0, "formation_energy_with_spin_orbit_eV_per_atom": -0.557, "band_gap_with_spin_orbit_eV": 0.0, "states_at_fermi_level_with_spin_orbit_per_eV_per_atom": 0.66, "dimensions_of_bonding": 3, "is_polar": false, "nearest_neighbours_Å": {"Mn–Pt": 2.73, "Pt–Pt": 2.76, "Nb–Pt": 2.77}, "neighbours": {"Nb": "12 Pt (8 at 2.77 and 4 at 2.78 Å) [cuboctahedron]", "Mn1 and Mn2": "12 Pt at 2.73 to 2.83 Å [cuboctahedron]", "Pt1": "8 Pt at 2.77 Å and 4 Nb at 2.78 Å [cuboctahedron]", "Pt2 and Pt3": "8 Pt at 2.76 to 2.79 Å and 4 Mn at 2.78 Å [cuboctahedron]", "Pt4": "2 Nb at 2.77 Å, 8 Pt (2 at 2.77, 4 at 2.78 and 2 at 2.79 Å) and 2 Mn at 2.83 Å [cuboctahedron]", "Pt5": "4 Mn (2 at 2.73 and 2 at 2.76 Å) and 8 Pt (2 at 2.76 and 6 at 2.78 Å) [cuboctahedron]"}, "shortest_distances_of_other_pairs_Å": {"Mn–Mn": 3.84, "Nb–Nb": 3.93, "Nb–Mn": 3.99}, "lowest_mixture_of_other_formulas": [{"formula": "MnPt3", "space_group": "Pm-3m", "share_of_atoms": 0.5, "formation_energy_eV_per_atom": -0.515, "structure_is_from": "the Materials Project"}, {"formula": "NbMnPt6", "space_group": "P4/mmm", "share_of_atoms": 0.5, "formation_energy_eV_per_atom": -0.651, "structure_is_from": "Alexandria"}], "energy_above_that_mixture_meV_per_atom": 4}, "structure": {"cell": {"a": 3.935, "c": 15.657}, "sites": [["Nb", "1a", 0, 0, 0], ["Mn", "1b", 0, 0, 0.5], ["Mn", "2g", 0, 0, 0.2548], ["Pt", "1c", 0.5, 0.5, 0], ["Pt", "1d", 0.5, 0.5, 0.5], ["Pt", "2h", 0.5, 0.5, 0.2506], ["Pt", "4i", 0, 0.5, 0.1245], ["Pt", "4i", 0, 0.5, 0.376]], "relaxed_in": "r²SCAN", "before_relaxation": {"source": "a calculated one from the Alexandria database", "space_group": "P4/mmm", "cell": {"a": 3.955, "c": 15.78}, "sites": [["Nb", "1a", 0, 0, 0], ["Mn", "1b", 0, 0, 0.5], ["Mn", "2g", 0, 0, 0.2549], ["Pt", "1c", 0.5, 0.5, 0], ["Pt", "1d", 0.5, 0.5, 0.5], ["Pt", "2h", 0.5, 0.5, 0.2512], ["Pt", "4i", 0, 0.5, 0.1253], ["Pt", "4i", 0, 0.5, 0.3762]]}}, "notes_on_the_results": {"notes": ["The relaxed crystal is itself among the listed phases, one from Alexandria.", "The magnetic order is undecided, since the lowest states are too close to rank with confidence."]}, "run_times": {"relaxation_and_ground_state": ["The learned potential PET-OMat, first guess at the structure, which DFT may not use (16 atoms): 11 s on 4 vCPUs (AMD EPYC).", "Our DFT code, r²SCAN single point, 2 runs (16 atoms, spin-polarised): 26 s (32 k-points) and 54 s (196 k-points, light settings) on 4 vCPUs (Intel Xeon).", "Our DFT code, r²SCAN single point, 20 runs (spin-polarised): from 7 s (16 atoms, 256 k-points, light settings) to 83 s (32 atoms, 576 k-points) on 16 vCPUs, summing to 10 min.", "Our DFT code, r²SCAN relaxation (16 atoms, 196 k-points, spin-polarised, 4 steps): 26 s on 16 vCPUs (Intel Xeon).", "Our DFT code, r²SCAN single point with band energies (32 atoms, 576 k-points, bands at 77 k-points, spin-polarised): 4.2 min on 16 vCPUs (Intel Xeon).", "Our DFT code, r²SCAN single point with density of states (32 atoms, 64 k-points, 512-point k-mesh for the density of states, spin-polarised): 2.2 min on 16 vCPUs (Intel Xeon).", "Our DFT code, r²SCAN+SOC single point with density of states (32 atoms, 64 k-points, 512-point k-mesh for the density of states): 2.6 min on 16 vCPUs (AMD EPYC).", "Together these used 5.4 vCPU-hours."]}}